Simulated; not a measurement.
{"formula": "Hf3NbO", "space_group": "Pm-3m", "property": "surface energy and work function", "of": {"face": "(1 0 0)", "terminations": ["HfNb, with Hf2O at 2.22 Å beneath it as cut", "Hf2O, with HfNb at 2.22 Å beneath it as cut"]}, "method": {"name": "r²SCAN on a slab", "program": "dft", "known_error": "In our r²SCAN tests, work functions were 0.2 eV too low on average and up to 0.7 (37 faces of 16 crystals), and five elements' mean surface energies within 21% of measurement; compounds' are untested."}, "notes": ["The surface stress is rough: in our test on one face of a metal, it went from 0.8 to 1.9 N/m with the mesh and the thickness.", "The cut breaks 20.3 Hf–Hf (3.14 Å), 20.3 Hf–Nb (3.14 Å) and 5.1 Hf–O (2.22 Å) bonds per nm², for the two new faces together.", "The slab's two sides differ, so its energy and stress are their means, and any pair of numbers is in the order of the terminations.", "The slab is bare and stoichiometric. A learned potential (PET-OMat) chose its cut and starting positions, from which r²SCAN relaxed it, with its middle held. A reconstruction may have been missed, and no other thickness was tried.", "The values leave out spin–orbit coupling."], "values": {"mean_surface_energy_J_per_m2": 1.87, "work_function_eV": [4.33, 3.19], "mean_tensile_surface_stress_averaged_over_directions_N_per_m": 3.1, "outer_atoms_move_out_from_slab_middle_A": [{"Hf": -0.02, "Nb": -0.23}, {"Hf": -0.12, "O": 0.18}]}, "structure": {"cell": {"a": 4.442}, "sites": [["Hf", "3c", 0, 0.5, 0.5], ["Nb", "1a", 0, 0, 0], ["O", "1b", 0.5, 0.5, 0.5]], "relaxed_in": "r²SCAN", "starting_structure": "a calculated one from the Alexandria database", "slab": {"atoms": 20, "thickness_A": 17.8, "surface_cell": {"a": 4.44, "b": 4.44, "gamma": 90.0}}}, "ground_state": {"method": "r²SCAN", "program": "dft", "energy_above_hull_meV_per_atom": 87, "magnetic_order": "none"}, "run_times": {"this_property": ["The learned potential PET-OMat, first guess at the structure, which DFT may not use (5 atoms): 11 s on 4 vCPUs (AMD EPYC).", "The learned potential PET-OMat, screening and relaxations of candidate slabs, 3 runs (at most 112 atoms): from 47 s (1 face) to 2.2 min (7 faces) on 16 vCPUs (AMD EPYC), summing to 4.1 min.", "r²SCAN relaxation in a fixed cell (20 atoms, 81 k-points, cell with vacuum, 5 steps): 53 s on 4 vCPUs (Intel Xeon 6975P-C).", "r²SCAN relaxation in a fixed cell (30 atoms, 36 k-points, cell with vacuum, 5 steps): 2.0 min on 16 vCPUs (Intel Xeon).", "r²SCAN single point (20 atoms, 169 k-points, cell with vacuum): 53 s on 16 vCPUs (Intel Xeon).", "r²SCAN single point, 3 runs: from 10 s (5 atoms, 2,535 k-points) to 2.9 min (30 atoms, 81 k-points, cell with vacuum) on 4 vCPUs, summing to 3.5 min.", "r²SCAN relaxation in a fixed cell, 3 runs (cell with vacuum, 5 steps): from 53 s (25 atoms, 54 k-points) to 5.0 min (60 atoms, 24 k-points) on 16 vCPUs, summing to 7.1 min.", "r²SCAN single point, 3 runs: from 23 s (10 atoms, 1,323 k-points) to 89 s (25 atoms, 117 k-points, cell with vacuum) on 16 vCPUs (AMD EPYC), summing to 3.3 min.", "r²SCAN single point, 2 runs: 37 s (5 atoms, 2,457 k-points) and 3.5 min (10 atoms, 1,170 k-points) on 4 vCPUs.", "r²SCAN single point (60 atoms, 45 k-points, cell with vacuum): 5 s on one H100 GPU.", "Together these used 5.2 vCPU-hours and 5 s of an H100.", "These runs were for 5 cuts of its faces together."]}}